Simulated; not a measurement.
{"formula": "PuO2", "space_group": "Fm-3m", "property": "magnetic ground state among collinear orders", "method": {"name": "r²SCAN+U (U = 1 eV on Pu)", "program": "dft", "known_error": "Our tests don't give its error for the magnetic order of a compound of Np or Pu, and it can choose the wrong order, or give one to a crystal that really has none."}, "notes": ["The moments are spins alone, and a site's is that within a sphere whose radius is about 0.4 of its atom's shortest bond.", "The values with spin–orbit coupling rest on a further run, with no atom moved and the spins started along c. All the others leave it out.", "The moments on plutonium are the spins alone, without the orbital moment, which opposes the spin and is usually as large or larger. The real moments on plutonium, and their order, may be quite different, or they may vanish.", "With spin–orbit coupling a gap in r²SCAN+U is usually too narrow, so it needn't be nearer the real one than the gap without."], "caution": "Some of these results are doubtful; see the notes after them.", "structure": {"cell": {"a": 5.411}, "sites": [["Pu", "4a", 0, 0, 0], ["O", "8c", 0.25, 0.25, 0.25]], "relaxed_in": "r²SCAN+U (U = 1 eV on Pu)", "starting_structure": "a measured one from the Crystallography Open Database"}, "values": {"magnetic_order": "antiferromagnetic", "kind_of_order_is_decided_in_this_method": true, "net_moment_μB_per_formula_unit": 0.0, "site_moments_μB": {"Pu": [3.64, -3.64]}, "with_spin_orbit": {"sizes_of_spin_moments_μB": {"Pu": 3.48}}, "without_it_on_the_same_k_points": {"sizes_of_spin_moments_μB": {"Pu": 3.64}}, "list_of_orders": [{"order": "the ground state's order (spins opposed in none of the Pu–Pu pairs at 3.81 Å, all at 3.85 Å and all at 5.42 Å)", "energy_meV_per_magnetic_atom": -15.8}, {"order": "spins opposed in none of the Pu–Pu pairs at 3.81 Å, half at 3.85 Å and half at 5.42 Å", "energy_meV_per_magnetic_atom": -7.9}, {"order": "spins opposed in 2/3 of the Pu–Pu pairs at 3.81 Å, 2/3 at 3.85 Å and none at 5.42 Å", "energy_meV_per_magnetic_atom": -2.7}, {"order": "parallel spins", "energy_meV_per_magnetic_atom": 0}]}, "measured": ["Measurements find no magnetic order, from 4 to 1,000 K, by neutron scattering and NMR (quoted by Chen and Kaltsoyannis, The Journal of Physical Chemistry C, 2022)."], "ground_state": {"method": "r²SCAN+U", "program": "dft", "energy_above_hull_meV_per_atom": 0}, "notes_on_the_results": {"notes": ["By their coarse meshes of k-points, the list's energies can be several meV off.", "Spins are opposed in half of the Pu–Pu pairs at 3.83 Å and in all at 5.41 Å. The spins form alternating (111) layers, 3.1 Å apart.", "This is the lowest state found from six collinear starts. The list's distances and energies, per Pu, are from rougher runs with fewer k-points, on the structure relaxed from parallel spins. With the two compared states relaxed and with the full k-points, this state lies 16.1 meV per Pu below parallel spins. The list leaves out further states, from +3.7 up.", "An order of the f orbitals strains the crystal by up to 0.8% and shifts atoms by up to 0.03 Å, which is averaged out in the structure that is given. Before that averaging, Pu has 8 O (6 at 2.33 and 2 at 2.39 Å).", "The electrons with a U may settle in several states, and this is the lowest that a search found in this cell. The orbitals with a U have less symmetry than the starting structure, and the atoms were free to follow."]}}